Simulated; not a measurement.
{"formula": "Y2Rh2Cu15", "space_group": "R-3m", "property": "electric field gradients and quadrupole couplings", "method": {"name": "r²SCAN", "program": "dft", "known_error": "In our tests on 74 crystals, 83 quadrupole couplings of various elements lay typically 10% from the measured ones, and within 25% four times in five, though small ones can be far off."}, "notes": ["The gradients are for atoms at rest. Vzz is the tensor's principal value of largest size. A coupling is the size of eQVzz/h, for the isotope's tabulated quadrupole moment Q (Stone, IAEA, INDC(NDS)-0833, 2021). A site's number counts its element's sites in the structure's order."], "caution": "Some of these results are doubtful; see the notes after them.", "structure": {"cell": {"a": 8.529, "c": 12.261}, "sites": [["Y", "6c", 0, 0, 0.3345], ["Rh", "6c", 0, 0, 0.1053], ["Cu", "9d", 0.5, 0, 0.5], ["Cu", "18f", 0.2923, 0, 0], ["Cu", "18h", 0.1651, 0.8349, 0.4842]], "relaxed_in": "r²SCAN", "starting_structure": "a calculated one from the Alexandria database"}, "values": {"sites": {"Y": {"Vzz_1e21_V_per_m2": -2.11, "asymmetry": 0.0}, "Rh": {"Vzz_1e21_V_per_m2": 3.38, "asymmetry": 0.0}, "Cu1": {"Vzz_1e21_V_per_m2": 3.07, "asymmetry": 0.35, "Vzz_axis": "at 48° to its shortest bond (to Cu)", "isotope": "63Cu", "quadrupole_coupling_size_MHz": 16.3, "highest_NQR_line_MHz": 8.32}, "Cu2": {"Vzz_1e21_V_per_m2": 2.91, "asymmetry": 0.84, "Vzz_axis": "at right angles to c", "isotope": "63Cu", "quadrupole_coupling_size_MHz": 15.5, "highest_NQR_line_MHz": 8.6}, "Cu3": {"Vzz_1e21_V_per_m2": 1.99, "asymmetry": 0.77, "Vzz_axis": "at 66° to its shortest bond (to Cu)", "isotope": "63Cu", "quadrupole_coupling_size_MHz": 10.6, "highest_NQR_line_MHz": 5.8}}}, "ground_state": {"method": "r²SCAN", "program": "dft", "energy_above_hull_meV_per_atom": 37, "magnetic_order": "none"}, "notes_on_the_results": {"notes": ["By Löwdin's projections, Cu1's d orbitals hold 9.75 electrons, and dxy + dx²−y² − (dxz + dyz)/2 − dz² is 0.00, with z along the axis of Vzz; Cu2's d orbitals hold 9.77 electrons, and dxy + dx²−y² − (dxz + dyz)/2 − dz² is 0.00, with z along the axis of Vzz; Cu3's d orbitals hold 9.76 electrons, and dxy + dx²−y² − (dxz + dyz)/2 − dz² is 0.00, with z along the axis of Vzz. These counts move charge from anions to cations, so they compare only between sites with like neighbours, and to about 0.03 electron. A positive imbalance makes Vzz more positive, but uneven p orbitals, which aren't counted, often outweigh it.", "At Y and Rh, a coarser mesh of k-points may change the gradient by up to a quarter, or by 0.04 × 10²¹ V/m² where it is small.", "Where the asymmetry is near 1, Vzz's sign and axis say little."]}, "run_times": {"this_property": ["r²SCAN single point with electric field gradients, 2 runs (19 atoms): 23 s (864 k-points) and 32 s (400 k-points) on 16 vCPUs.", "r²SCAN single point (19 atoms, 400 k-points): 21 s on 16 vCPUs (AMD EPYC).", "Together these used 20 vCPU-minutes."]}}